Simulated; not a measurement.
{"material": "amorphous SiO₂/largely crystalline HfO₂ with an oxide layer of 75% Ga and 25% Al", "family": "dipole layers between amorphous silica and largely crystalline hafnia", "design": {"dopant": "Al", "codopant": "Ga", "share": 75}, "added_cations_1e14_per_cm2": {"Al": 1.81, "Ga": 5.44}, "method": "Learned potentials made this structure. NEP89 quenched the two films, and PET-MAD relaxed them, and then, with every mass set to 25 u, melted the middle of the stack at 5000 K, held it at 3200 K for 4.5 ps, cooled it to 1400 K in 9 ps and then to 100 K, and relaxed it. r²SCAN at 500 eV (PAW, Γ point, dipole correction) then relaxed it for up to 12 steps, towards 0.12 eV/Å. Atoms tagged 0 stayed where the potentials put them, and those tagged 2 moved as one body. The undoped stacks' and crystalline oxides' values were calculated beforehand in the DFT code, with the same PAW files. A threshold shift is the vacuum step of a blank, which is the same stack with a layer of HfO₂, less this stack's.", "check_against_measurements": "This method missed its check: for six elements, differences between mean shifts were 0.32 V off, where 0.25 was allowed and predicting no change gives 0.44. That supports a large change's direction, and not its size. The other quantities are unchecked. Measured with Al alone, in other stacks: +40 mV for each 10¹⁴/cm² (Suarez-Segovia et al., IEEE Electron Device Letters), and +0.12 V for 0.56 nm of its oxide (Zheng et al., IEEE Transactions on Electron Devices, 2022). No measured shift was compared for Ga.", "limits": "There is no silicon channel, gate metal or fixed charge, and the layer was put at the interface by hand. The potentials have no explicit long-range electrostatics. PET-MAD's energies favour large dipoles more than r²SCAN's do, so it probably exaggerates differences between layers. The slab's free faces can set its gap. The melt's height is fixed by an assumed volume for each oxide, which the added thickness mostly repeats.", "note": "This is one small glass. Its step scatters from glass to glass by 0.6 to 1.2 V, depending on the layer, so only the mean of many is a prediction. A state's shares are as the DFT code divides it among the atoms, and another division would give other shares.", "zero_of_the_shifts": "The blank only adds HfO₂ to HfO₂, which should shift nothing, yet its vacuum step lies 0.26 ± 0.05 V from that of the stack with no layer, for an unknown cause. So the zero of these shifts is unsure by about that much, and those from the blank were mostly more negative than the measured ones.", "threshold_shift_of_all_cells_V": {"mean": 0.098, "standard_error": 0.073, "cells": 128, "mean_from_the_stack_with_no_layer": 0.363}, "r2SCAN": {"vacuum_step_hafnia_less_silica_eV": -2.152, "slab_gap_eV": 3.734, "highest_filled_state_shares": {"O": 0.95, "Si": 0.03, "Hf": 0.0, "Ga": 0.02, "Al": 0.0}, "lowest_empty_state_shares": {"O": 0.41, "Si": 0.0, "Hf": 0.58, "Ga": 0.01, "Al": 0.0}, "threshold_shift_V": 0.602, "largest_force_left_eV_per_angstrom": 0.069, "dopants": {"Al": {"effective_coordination_number": 3.92, "oxygen_bond_angstrom": 1.774, "share_of_its_oxygens_on_Si": 0.29, "share_of_its_oxygens_on_Hf": 0.57}, "Ga": {"effective_coordination_number": 3.79, "oxygen_bond_angstrom": 1.846, "share_of_its_oxygens_on_Si": 0.42, "share_of_its_oxygens_on_Hf": 0.53}}, "Si_O_Si_bridges": 43, "oxygens_on_one_Si": 11, "O_O_bonds": 0}, "structure_from_the_learned_potentials": {"cell_angstrom": [10.5, 10.5, 28.0], "elements": "O O Si O O O O O O O Si O O O Si Si O O Si Si O O Si Si O O Si O Si Si O Si Si Si Si Si O Si Si O Si O Si O O O O O Si O O O O O O Si O O O O O O O Si O O Si O O O O O Hf O O Hf O O O O O Hf Hf Hf O Hf O O O O Hf O O O Hf O O Hf Hf O O O O O O O Hf O O O Hf Hf Hf O O O O O O O O Hf O O O Hf Hf Hf O Hf O Hf O O Hf O O O O Hf Hf Hf O O O O O Ga Ga O Ga Ga O Ga O O O O Ga O O Al O Al", "tags": "01011101001011010000100101111100011100000000010100001111011111011111100021121221221111222221221111221121121221112112212122112112122221121122122111111111111111111111", "positions_angstrom": [[8.918, 8.432, 8.215], [3.1, 9.773, 12.093], [9.775, 1.052, 6.981], [7.367, 1.977, 10.696], [10.027, 8.185, 10.515], [5.39, 0.367, 10.836], [4.837, 8.443, 7.813], [0.505, 6.801, 12.573], [6.283, 1.078, 8.429], [0.777, 1.049, 6.394], [6.629, 7.471, 11.822], [5.702, 6.305, 5.385], [0.875, 0.625, 11.009], [4.565, 6.502, 9.732], [7.134, 6.383, 6.257], [1.742, 0.226, 12.307], [3.78, 4.45, 5.13], [2.109, 9.531, 5.269], [1.842, 8.138, 6.111], [5.511, 2.351, 7.783], [7.782, 7.805, 12.952], [2.535, 3.349, 7.084], [4.111, 5.93, 5.78], [9.322, 4.243, 10.266], [6.579, 3.515, 7.56], [0.694, 9.875, 13.24], [0.388, 1.602, 9.797], [3.646, 5.324, 11.914], [8.264, 7.954, 14.478], [8.587, 8.528, 9.795], [4.159, 5.885, 7.404], [8.142, 3.76, 7.283], [2.794, 3.078, 8.653], [7.357, 4.978, 15.309], [3.228, 5.736, 10.413], [0.445, 6.873, 10.961], [8.94, 2.442, 6.682], [2.239, 0.499, 5.967], [9.228, 8.556, 6.624], [8.087, 7.658, 5.855], [5.133, 6.892, 8.248], [8.111, 5.044, 6.258], [3.501, 2.99, 5.819], [4.367, 2.756, 8.852], [4.866, 2.257, 6.309], [10.24, 2.906, 10.464], [2.849, 6.98, 5.462], [5.344, 3.577, 12.593], [3.508, 9.333, 8.142], [3.264, 0.193, 7.248], [6.653, 6.576, 7.799], [2.259, 8.384, 7.68], [7.46, 7.497, 10.413], [1.999, 6.842, 10.428], [2.485, 1.234, 13.345], [4.381, 9.634, 11.093], [0.204, 7.961, 6.167], [2.653, 4.45, 9.554], [8.241, 4.419, 11.45], [5.983, 6.102, 12.288], [5.361, 8.508, 11.713], [3.377, 7.198, 17.189], [8.663, 4.085, 8.794], [6.742, 0.695, 9.978], [3.544, 9.526, 9.712], [10.245, 5.563, 10.316], [4.916, 5.117, 13.081], [1.808, 1.936, 9.117], [1.003, 3.441, 14.696], [9.102, 10.183, 6.372], [2.8, 1.732, 5.036], [9.939, 0.973, 8.601], [10.165, 8.03, 22.537], [10.107, 10.326, 17.425], [8.442, 2.6, 18.979], [6.665, 2.782, 22.539], [10.179, 2.392, 17.195], [1.418, 4.076, 22.911], [3.165, 1.307, 21.15], [4.89, 10.458, 19.271], [10.163, 9.282, 20.953], [3.165, 2.781, 22.537], [4.905, 1.113, 17.581], [10.182, 8.961, 18.862], [4.892, 0.437, 15.457], [8.477, 6.43, 17.671], [8.415, 1.637, 22.964], [3.165, 6.558, 21.152], [6.666, 6.557, 21.151], [8.414, 9.326, 22.911], [8.415, 5.445, 21.438], [8.316, 10.428, 19.241], [10.166, 6.56, 21.148], [1.414, 1.635, 22.962], [1.406, 1.068, 17.625], [2.585, 4.686, 17.008], [9.078, 1.192, 15.244], [10.181, 3.752, 18.85], [3.165, 8.031, 22.538], [4.915, 1.635, 22.963], [1.487, 7.86, 18.955], [6.556, 10.124, 17.272], [10.164, 1.308, 21.151], [4.918, 2.67, 18.983], [7.556, 9.242, 15.076], [4.916, 6.885, 22.963], [3.023, 10.486, 14.821], [6.664, 9.281, 20.955], [10.164, 4.032, 20.957], [2.543, 8.542, 14.563], [6.685, 8.944, 18.93], [8.436, 1.115, 17.516], [6.666, 8.03, 22.538], [10.133, 7.572, 17.332], [10.129, 5.082, 17.356], [4.911, 4.076, 22.912], [8.412, 4.077, 22.913], [1.391, 2.604, 19.059], [6.665, 1.308, 21.151], [6.664, 2.172, 17.254], [8.417, 6.885, 22.964], [4.915, 0.195, 21.438], [8.448, 7.881, 19.159], [8.453, 3.912, 14.869], [3.165, 4.031, 20.953], [3.106, 3.702, 18.719], [6.698, 3.693, 18.717], [1.414, 0.196, 21.436], [4.923, 5.124, 19.027], [4.915, 5.446, 21.439], [4.914, 9.325, 22.912], [8.414, 0.196, 21.438], [6.665, 4.03, 20.955], [5.013, 8.127, 15.283], [3.17, 8.98, 18.871], [1.413, 9.326, 22.909], [1.454, 10.378, 19.293], [8.355, 5.148, 19.284], [3.165, 9.28, 20.954], [10.165, 2.781, 22.539], [1.316, 6.342, 17.541], [1.414, 5.446, 21.439], [1.414, 6.885, 22.963], [4.863, 7.952, 19.293], [6.004, 5.039, 14.518], [7.848, 9.987, 10.019], [8.125, 6.531, 15.358], [6.836, 3.357, 11.695], [4.966, 6.625, 17.993], [3.154, 2.148, 17.269], [10.224, 10.35, 14.801], [2.171, 4.698, 15.118], [1.442, 5.159, 19.282], [9.903, 2.928, 15.31], [1.291, 0.507, 15.645], [9.837, 8.452, 14.72], [3.684, 5.599, 14.363], [1.509, 6.472, 15.412], [0.94, 7.747, 14.002], [3.136, 10.14, 17.238], [6.603, 7.339, 17.567], [5.967, 9.489, 15.656], [7.138, 4.833, 16.976], [3.536, 7.227, 15.3]]}, "structure_after_r2SCAN": {"cell_angstrom": [10.5, 10.5, 28.0], "elements": "O O Si O O O O O O O Si O O O Si Si O O Si Si O O Si Si O O Si O Si Si O Si Si Si Si Si O Si Si O Si O Si O O O O O Si O O O O O O Si O O O O O O O Si O O Si O O O O O Hf O O Hf O O O O O Hf Hf Hf O Hf O O O O Hf O O O Hf O O Hf Hf O O O O O O O Hf O O O Hf Hf Hf O O O O O O O O Hf O O O Hf Hf Hf O Hf O Hf O O Hf O O O O Hf Hf Hf O O O O O Ga Ga O Ga Ga O Ga O O O O Ga O O Al O Al", "tags": "01011101001011010000100101111100011100000000010100001111011111011111100021121221221111222221221111221121121221112112212122112112122221121122122111111111111111111111", "positions_angstrom": [[8.918, 8.432, 8.215], [3.058, 9.842, 12.106], [9.775, 1.052, 6.981], [7.308, 2.001, 10.72], [9.942, 8.18, 10.521], [5.364, 0.367, 10.836], [4.837, 8.443, 7.813], [0.451, 6.773, 12.5], [6.283, 1.078, 8.429], [0.777, 1.049, 6.394], [6.523, 7.454, 11.693], [5.702, 6.305, 5.385], [0.792, 0.554, 10.901], [4.522, 6.526, 9.717], [7.134, 6.383, 6.257], [1.646, 0.251, 12.206], [3.78, 4.45, 5.13], [2.109, 9.531, 5.269], [1.842, 8.138, 6.111], [5.511, 2.351, 7.783], [7.684, 7.808, 12.796], [2.535, 3.349, 7.084], [4.111, 5.93, 5.78], [9.296, 4.24, 10.264], [6.579, 3.515, 7.56], [0.588, 9.884, 13.122], [0.362, 1.626, 9.769], [3.535, 5.344, 11.842], [8.094, 8.04, 14.318], [8.532, 8.546, 9.77], [4.159, 5.885, 7.404], [8.142, 3.76, 7.283], [2.794, 3.078, 8.653], [7.175, 5.082, 15.144], [3.157, 5.772, 10.337], [0.388, 6.875, 10.895], [8.94, 2.442, 6.682], [2.239, 0.499, 5.967], [9.228, 8.556, 6.624], [8.087, 7.658, 5.855], [5.133, 6.892, 8.248], [8.111, 5.044, 6.258], [3.501, 2.99, 5.819], [4.367, 2.756, 8.852], [4.866, 2.257, 6.309], [10.215, 2.905, 10.489], [2.849, 6.98, 5.462], [5.245, 3.593, 12.548], [3.508, 9.333, 8.142], [3.264, 0.193, 7.248], [6.653, 6.576, 7.799], [2.259, 8.384, 7.68], [7.347, 7.522, 10.289], [1.936, 6.88, 10.349], [2.291, 1.329, 13.219], [4.327, 9.661, 11.083], [0.204, 7.961, 6.167], [2.619, 4.474, 9.498], [8.195, 4.438, 11.426], [5.908, 6.062, 12.131], [5.258, 8.49, 11.684], [3.16, 7.302, 16.989], [8.663, 4.085, 8.794], [6.718, 0.713, 9.985], [3.491, 9.544, 9.711], [10.216, 5.556, 10.263], [4.791, 5.15, 12.967], [1.803, 1.957, 9.142], [0.799, 3.54, 14.474], [9.102, 10.183, 6.372], [2.8, 1.732, 5.036], [9.939, 0.973, 8.601], [9.914, 8.149, 22.301], [9.864, 10.433, 17.182], [8.213, 2.707, 18.749], [6.414, 2.901, 22.303], [9.95, 2.511, 16.964], [1.167, 4.195, 22.675], [2.914, 1.426, 20.914], [4.655, 10.577, 19.034], [9.912, 9.401, 20.717], [2.914, 2.9, 22.301], [4.678, 1.238, 17.347], [9.948, 9.083, 18.628], [4.714, 0.567, 15.238], [8.245, 6.55, 17.485], [8.164, 1.756, 22.728], [2.914, 6.677, 20.916], [6.415, 6.676, 20.915], [8.162, 9.444, 22.675], [8.164, 5.564, 21.203], [8.074, 10.552, 19.009], [9.915, 6.679, 20.912], [1.163, 1.754, 22.726], [1.168, 1.197, 17.393], [2.34, 4.784, 16.805], [8.876, 1.293, 15.003], [9.944, 3.864, 18.621], [2.914, 8.15, 22.303], [4.664, 1.754, 22.727], [1.261, 7.986, 18.72], [6.344, 10.232, 17.043], [9.913, 1.427, 20.915], [4.686, 2.784, 18.751], [7.362, 9.344, 14.846], [4.665, 7.004, 22.727], [2.849, 10.537, 14.671], [6.413, 9.4, 20.719], [9.913, 4.151, 20.721], [2.346, 8.602, 14.472], [6.446, 9.06, 18.703], [8.198, 1.233, 17.28], [6.415, 8.149, 22.302], [9.892, 7.689, 17.134], [9.884, 5.198, 17.147], [4.66, 4.195, 22.676], [8.161, 4.196, 22.677], [1.147, 2.717, 18.838], [6.414, 1.427, 20.916], [6.436, 2.289, 17.028], [8.166, 7.004, 22.728], [4.664, 0.314, 21.202], [8.206, 8.012, 18.951], [8.24, 4.01, 14.66], [2.914, 4.15, 20.718], [2.865, 3.809, 18.495], [6.466, 3.793, 18.503], [1.163, 0.314, 21.2], [4.684, 5.241, 18.832], [4.664, 5.564, 21.203], [4.663, 9.444, 22.676], [8.162, 0.315, 21.202], [6.414, 4.149, 20.72], [4.815, 8.267, 15.096], [2.937, 9.097, 18.635], [1.162, 9.445, 22.674], [1.215, 10.496, 19.053], [8.114, 5.257, 19.079], [2.914, 9.399, 20.718], [9.914, 2.9, 22.303], [1.074, 6.454, 17.322], [1.163, 5.565, 21.203], [1.163, 7.004, 22.728], [4.622, 8.072, 19.093], [5.794, 5.173, 14.416], [7.831, 10.013, 10.029], [7.933, 6.632, 15.212], [6.77, 3.404, 11.685], [4.731, 6.736, 17.804], [2.92, 2.257, 17.054], [10.03, 10.437, 14.622], [1.943, 4.813, 14.898], [1.197, 5.273, 19.063], [9.704, 3.023, 15.072], [1.079, 0.611, 15.442], [9.649, 8.544, 14.571], [3.498, 5.685, 14.243], [1.243, 6.543, 15.244], [0.755, 7.849, 13.86], [2.926, 10.254, 16.993], [6.363, 7.441, 17.371], [5.782, 9.624, 15.419], [6.943, 4.928, 16.793], [3.379, 7.307, 15.123]]}, "run_times": ["melt and quench of 2 cells with the learned potential PET-MAD, 64 runs (164 atoms): 2,758 to 4,999 s each on 4 vCPUs (AMD EPYC, Intel Xeon).", "r²SCAN relaxation, 128 runs (164 atoms): 114 to 558 s each on 16 vCPUs (AMD EPYC, Intel Xeon).", "HSE06 single point, 4 runs (164 atoms): 427 to 525 s each on 16 vCPUs (AMD EPYC)."]}